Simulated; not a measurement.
{"formula": "GdAuTe2", "space_group": "P-42_1m", "property": "refractive index and optical absorption", "method": {"name": "r²SCAN+rVV10 by independent particles, moved to HSE06's gap, without excitons, local fields, phonons or spin–orbit coupling", "program": "dft", "known_error": "We have no test on magnets, and in our tests on 54 other crystals with direct gaps over 1.2 eV, it missed the refractive index measured below the gap by 3% on average."}, "notes": ["Spin–orbit coupling, which is left out, narrows the band gap by an estimated 0.16 eV, and may move the onsets by as much.", "The remaining notes are on the crystal's structure and ground state.", "Without spin–orbit coupling, a narrow gap in r²SCAN+rVV10 of a compound of Sb, Te, Hg or Tl can be too wide as well as too narrow.", "With spin–orbit coupling a gap in r²SCAN+rVV10 is usually too narrow, so it needn't be nearer the real one than the gap without.", "r²SCAN+rVV10 can choose the wrong magnetic order, or give one to a crystal that really has none."], "caution": "Some of these results are doubtful; see the notes after them.", "structure": {"cell": {"a": 6.829, "c": 4.93}, "sites": [["Gd", "2c", 0, 0.5, 0.1729], ["Au", "2a", 0, 0, 0], ["Te", "4e", 0.1998, 0.6998, 0.6994]], "relaxed_in": "r²SCAN+rVV10", "starting_structure": "a calculated one from the Alexandria database"}, "values": {"refractive_index_at_long_wavelengths": 3.47, "electronic_permittivity": 12.1, "refractive_index_at_589_nm": 4.42, "refractive_index_at_589_nm_by_polarisation": {"across c": 4.54, "along c": 4.18}, "birefringence_at_long_wavelengths": 0.186, "birefringence_at_589_nm": 0.372, "abbe_number": null, "onset_of_direct_absorption_at_1_per_μm_eV": 0.92, "onset_above_band_gap_eV": 0.06, "onset_of_direct_absorption_at_10_per_μm_eV": 2.04, "direct_absorption_at_589_nm_per_μm": 13, "efficiency_of_an_ideal_solar_cell_0.5_μm_thick_by_direct_absorption_percent": 24.9}, "ground_state": {"method": "r²SCAN+rVV10", "program": "dft", "energy_above_hull_meV_per_atom": 59, "magnetic_order": "antiferromagnetic", "kind_of_order_is_decided_in_this_method": false}, "notes_on_the_results": {"notes": ["Every transition is moved up by 0.37 eV, which makes the least direct gap 0.87 eV, as in HSE06. That is also its band gap.", "The transition across r²SCAN+rVV10's least direct gap is allowed: its Kane energy 2|p|²/m is 1.39 eV, as a mean over polarisations (2.1 across c and 0.00 along c). That is summed over the 2 transitions within about 0.03 eV of the lowest.", "Some polarisation reaches 1 per μm at 0.89 eV, and at 1.36 eV all of them do, a spread of 0.47 eV. By axis, it is first reached at 0.89 eV across c and 1.36 eV along c.", "Up to 8 eV, the mean ε₂, smoothed by 0.1 eV, has peaks of 17 at 2.7 eV, 16 at 3.5 eV and 8.0 at 6.0 eV.", "Light of 589 nm lies above the direct gap, so the index there is the real part of a complex one, which we haven't tested and which can change fast with the wavelength. The mean index rises by 0.3909 from 656 to 486 nm, for an Abbe number of 8.8, which doesn't count, since the crystal absorbs at or near those wavelengths.", "Sunlight (AM1.5G) offers 52.1 mA/cm² above the band gap of 0.87 eV, of which a film 500 nm thick on a mirror, with no reflection at its front, absorbs 46.7. With only the radiative loss of a perfect absorber with that gap, a film's efficiency would be 24.9%.", "In a magnet one shift for all transitions is crude, and those within an ion's own shell, which colour many such crystals, are missing. If p, d or f levels of Au and Te form a band edge, spin–orbit coupling mixes them, which can shrink the spread between polarisations. r²SCAN+rVV10 misplaces the f levels of Gd, so the transitions from or to them are unreliable.", "The onsets share the error of HSE06's gap. In our tests on 27 semiconductors to which it gave under 1 eV, HSE06 missed the measured gap by 0.2 eV on average.", "The remaining notes are on the crystal's structure and ground state.", "The magnetic order is undecided, since the lowest states are too close to rank with confidence.", "The gap depends on the order: in r²SCAN+rVV10 and on the same k-points, another state, with a net moment of 7.0 μB per formula unit, has a gap that is 0.14 eV narrower.", "The ground state's band edges weren't searched for again with spin–orbit coupling, so its gap with that may be too wide."]}, "run_times": {"this_property": ["HSE06 single point with band energies (16 atoms, 3×3×3 k-mesh, bands at 4 k-points, spin-polarised): 1.8 min on 32 vCPUs (AMD EPYC).", "PBEsol+U single point, 2 runs (16 atoms, 8 k-points, spin-polarised): 15 to 27 s each on 4 vCPUs (Intel Xeon).", "PBEsol+U search for the lowest filling of the orbitals (16 atoms, 8 k-points, spin-polarised, light settings): 97 s on 4 vCPUs (Intel Xeon 6975P-C).", "HSE06 single point with band energies (16 atoms, 3×3×3 k-mesh, bands at 4 k-points, spin-polarised): 6.8 min on 32 vCPUs (AMD EPYC).", "r²SCAN+rVV10 single point with independent-particle optics (16 atoms, 90 k-points, 268 bands, k·p interpolation between the k-points, spin-polarised): 4.0 min on 16 vCPUs (Intel Xeon).", "r²SCAN+rVV10 single point with independent-particle optics (16 atoms, 90 k-points, 1 k-point for the optics, 69 empty bands, spin-polarised): 3.0 min on 16 vCPUs (Intel Xeon).", "Together these used 6.6 vCPU-hours."]}}